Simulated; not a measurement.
{"formula": "NpBr4Cl2", "space_group": "P-1", "property": "relaxed structure and formation energy", "method": {"name": "r²SCAN+rVV10", "program": "dft", "known_error": "On compounds of Pa to Cm in our tests, with or without rVV10, it missed over 50 measured formation enthalpies by 0.07 to 0.08 eV per atom and 147 volumes by 2.2% on average."}, "notes": ["A learned potential took the relaxation's first steps, and DFT finished it. No distortion of lower symmetry was looked for, except any that an order of spins or orbitals brings, so the crystal may be unstable against one.", "The values with spin–orbit coupling rest on a further run, with no atom moved and the spins started along c. All the others leave it out. With Pa to Cm we haven't tested the coupling's effect on the formation energy against measurement, and it can differ much between functionals and between programs.", "The hull is built from a list of measured and predicted phases of these elements, in the same method. Most of those were relaxed by a learned potential and then loosely by DFT, which in a few left the potential's cell as it was.", "In our tests the cohesive energies of Th to Cm missed by up to 1 eV per atom.", "The cohesive energy is relative to free atoms, and not to free molecules.", "A label such as Br1 counts that element's sites, in the structure's order.", "The formation energy is relative to α-Np, solid Br₂ and Cl₂ molecules.", "Our list of phases has no other structure of this formula, so none was compared.", "A partly filled 5f shell has several states in r²SCAN, and a calculation can end in one that is up to 0.1 eV per atom above the lowest, with another gap and another ranking of the magnetic orders.", "The moments on neptunium are the spins alone, without the orbital moment, which opposes the spin and is usually as large or larger. The real moments on neptunium, and their order, may be quite different, or they may vanish.", "Neptunium has no stable isotope, so this crystal is radioactive.", "Its gap is called direct or indirect in the zone of the magnetic cell, which is twice as large as the crystal's primitive cell and folds its bands. r²SCAN puts the filled 5f levels of neptunium too high and the empty ones too low, so the real gap may be much wider than r²SCAN's, as it was by 1.5 to 2 eV in our tests of three dioxides.", "With spin–orbit coupling a gap in r²SCAN+rVV10 is usually too narrow, so it needn't be nearer the real one than the gap without.", "r²SCAN+rVV10 can choose the wrong magnetic order, or give one to a crystal that really has none."], "values": {"formation_energy_eV_per_atom": -1.281, "energy_above_hull_meV_per_atom": 71, "cohesive_energy_eV_per_atom": 3.2, "band_gap_eV": 1.27, "gap_is_direct": true, "least_direct_gap_eV": 1.27, "density_g_per_cm3": 4.68, "volume_Å3_per_atom": 31.84, "magnetic_order": "antiferromagnetic", "kind_of_order_is_decided_in_this_method": true, "net_moment_μB_per_formula_unit": 0.0, "formation_energy_with_spin_orbit_eV_per_atom": -1.313, "band_gap_with_spin_orbit_eV": 1.16, "dimensions_of_bonding": 0, "is_polar": false, "nearest_neighbours_Å": {"Np–Cl": 2.45, "Np–Br": 2.61}, "neighbours": {"Np": "2 Cl at 2.45 Å and 4 Br at 2.61 Å [NpCl₂Br₄ octahedron]", "Br1": "1 Np at 2.61 Å", "Br2": "1 Np at 2.61 Å", "Cl": "1 Np at 2.45 Å"}, "lowest_mixture_of_other_formulas": [{"formula": "NpBr4", "space_group": "I4_1/a", "share_of_atoms": 0.357, "formation_energy_eV_per_atom": -1.599, "structure_is_by_analogy": true}, {"formula": "NpCl4", "space_group": "I4_1/a", "share_of_atoms": 0.357, "formation_energy_eV_per_atom": -2.186, "structure_is_by_analogy": true}, {"formula": "Br2", "share_of_atoms": 0.286}], "energy_above_that_mixture_meV_per_atom": 71}, "structure": {"cell": {"a": 6.374, "b": 6.608, "c": 7.03, "alpha": 63.33, "beta": 63.97, "gamma": 61.56}, "sites": [["Np", "1a", 0, 0, 0], ["Br", "2i", 0.0997, 0.3964, 0.7521], ["Br", "2i", 0.4077, 0.7618, 0.7551], ["Cl", "2i", 0.228, 0.9174, 0.2464]], "relaxed_in": "r²SCAN+rVV10", "before_relaxation": {"source": "a calculated one from the Alexandria database", "space_group": "P-1", "cell": {"a": 7.028, "b": 7.42, "c": 7.555, "alpha": 62.97, "beta": 63.47, "gamma": 62.33}, "sites": [["Np", "1a", 0, 0, 0], ["Br", "2i", 0.1193, 0.3446, 0.7729], ["Br", "2i", 0.3674, 0.7787, 0.7765], ["Cl", "2i", 0.201, 0.9093, 0.2404]]}}, "notes_on_the_results": {"notes": ["The strongest bonds, judged by their lengths, form separate NpBr₄Cl₂ groups, and the shortest contact between those is Cl–Cl at 3.71 Å.", "The NpCl₄ in the mixture lies 5 meV per atom below a measured form, which is in space group I4_1/amd (COD 4031207)."]}, "run_times": {"relaxation_and_ground_state": ["The learned potential PET-OMat, first guess at the structure, which DFT may not use (7 atoms): 13 s on 4 vCPUs (AMD EPYC).", "r²SCAN+rVV10 single point, 6 runs (7 atoms): from 13 s (48 k-points, light settings) to 80 s (36 k-points, spin-polarised) on 4 vCPUs, summing to 3.7 min.", "r²SCAN+rVV10 single point, 29 runs (spin-polarised): from 12 s (14 atoms, 24 k-points, light settings) to 3.8 min (14 atoms, 72 k-points, light settings) on 16 vCPUs (Intel Xeon), summing to 22 min.", "r²SCAN+rVV10 relaxation, 2 runs (7 atoms, spin-polarised): 61 s (48 k-points, 2 steps) and 4.0 min (36 k-points, 13 steps) on 4 vCPUs.", "r²SCAN+rVV10 relaxation, 3 runs (spin-polarised, 2 steps): from 12 s (7 atoms, 210 k-points) to 17 s (14 atoms, 108 k-points) on one H100 GPU, summing to 42 s.", "r²SCAN+rVV10 single point with band energies, 2 runs (14 atoms, 108 k-points, spin-polarised): 62 s (bands at 52 k-points) and 79 s (bands at 108 k-points) on 16 vCPUs (Intel Xeon).", "r²SCAN+rVV10 single point with band energies (14 atoms, 18 k-points, bands at 11 k-points, spin-polarised): 76 s on 4 vCPUs (Intel Xeon Platinum 8488C).", "r²SCAN+rVV10+SOC single point with band energies (14 atoms, 18 k-points, bands at 11 k-points): 16 s on one H100 GPU.", "r²SCAN+rVV10+SOC single point with band energies (14 atoms, 18 k-points, with a search for the band edges over many further k-points): 16 min on 16 vCPUs (Intel Xeon).", "Together these used 11 vCPU-hours and 58 s of an H100."]}}